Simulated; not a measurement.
{"material": "amorphous Si₈₈B₆Sr₆ oxide", "family": "silicate glasses and oxynitrides", "design": {"base": "Si", "second": "B", "second_percent": 6, "third": "Sr", "third_percent": 6, "fourth": null, "fourth_percent": 0, "nitrogen": 0}, "nominal_atomic_percent": {"B": 2.06, "O": 65.64, "Si": 30.24, "Sr": 2.06}, "method": "One cell of this glass, which learned potentials quenched from the melt and DFT then relaxed. One cell's values scatter about the glass's. Springs kept the hot anions from pairing. So fast a quench leaves more disorder than a real glass has, and the composition may really crystallise or unmix. VASP then calculated the cells in r²SCAN+rVV10 at one k-point, without spin. A cell counts as relaxed if no force is over 0.15 eV/Å. A learned potential proposes how the ions follow a strain or a field, and directions in which it slides are pinned. That can leave one cell's modulus a fifth too high. The moduli are Voigt's averages, an upper bound. Neighbours are counted within 1.32 times the cation's usual distance to its three nearest anions, and their means are over the cations. The mean bond length averages each kind of bond's median. The formation energy is from the elements' crystals and molecules, whose runs had their own cutoff and k-meshes, with no correction. The electrons' responses are plain r²SCAN's. The spectrum is of independent electrons on a finer mesh, with the empty bands raised by HSE06's shift. Tauc's line is fitted where α is 30,000 to 200,000 per cm, and no gap is given where it ends well below the cells' lowest transitions. The index is at 633 nm, from ε∞ in a finite field, with that spectrum's dispersion.", "check_against_measurements": {"summary": "Against measurements on dense films and bulk glasses of oxides and oxynitrides, this method's mean error, and its root-mean-square error in a change, were: density 1% low and 5% (45 cases); Young's modulus 18% low and 21% (29 cases); index 1% high and 3% (34 cases); dielectric constant κ 3% low and 37% (76 cases); Tauc gap 13% low and 23% (31 cases, and 1 with no value). Over amorphous materials of all sorts, they were 1% high and 2% for 50 bond lengths, and 1% high and 13% for 53 coordination numbers. No formation energy or thermal conductivity was compared.", "properties": {"density": {"bar": "met", "least_change_taken_as_resolved": "12%"}, "Young's modulus": {"bar": "missed, with an error in a change of 21% (23% among films), against a bar of 11% and 64% for predicting no change", "least_change_taken_as_resolved": "26%"}, "refractive index": {"bar": "missed, with an error in a change of 4.1% among films, against a bar of 3.5% and 19% for predicting no change", "least_change_taken_as_resolved": "7%"}, "dielectric constant κ": {"bar": "missed, with an error in a change of 37% (45% among films), against a bar of 15% and 90% for predicting no change", "least_change_taken_as_resolved": "57%"}, "Tauc gap": {"bar": "missed, with an error in a change of 23%, against a bar of 9% and 39% for predicting no change", "least_change_taken_as_resolved": "26%"}, "mean bond length": {"bar": "missed, with an error in a change of 2.7% among films, against a bar of 2% and 22% for predicting no change", "least_change_taken_as_resolved": "4%"}, "mean coordination number": {"bar": "missed, with an error in a change of 13% (15% among films), against a bar of 10% and 69% for predicting no change", "least_change_taken_as_resolved": "17%"}}}, "atoms_in_the_cell": {"B": 2, "O": 65, "Si": 30, "Sr": 2}, "density_g_per_cm3": 2.394, "youngs_modulus_gpa": 53.294, "mean_coordination": 4.118, "mean_bond_length_angstrom": 1.715, "formation_energy_ev_per_atom": -2.957, "static_dielectric_constant": 4.586, "refractive_index": 1.492, "tauc_gap_ev": 7.176, "bulk_modulus_gpa": 27.26, "shear_modulus_gpa": 22.694, "electronic_dielectric_constant": 2.202, "hse06_gap_between_levels_at_gamma_ev": 5.692, "failures": [], "structure_from_the_learned_potential": {"cubic_cell_side_angstrom": 11.319, "positions_angstrom": {"B": [[2.444, 7.504, 2.87], [2.652, 1.347, 6.99]], "O": [[7.024, 2.416, 1.947], [4.484, 5.212, 5.237], [4.103, 4.221, 9.309], [8.436, 3.864, 8.509], [3.539, 2.399, 7.256], [3.601, 10.47, 9.744], [2.323, 8.471, 7.813], [5.9, 7.246, 4.457], [0.845, 6.695, 6.504], [8.177, 1.191, 8.104], [5.908, 0.57, 3.451], [9.61, 3.722, 4.044], [11.064, 8.624, 7.926], [5.398, 0.687, 0.908], [10.233, 7.229, 10.458], [4.407, 4.982, 2.545], [0.849, 4.448, 5.132], [2.958, 3.376, 3.981], [10.229, 5.604, 2.29], [0.462, 10.9, 4.321], [6.555, 4.811, 10.004], [2.539, 9.836, 5.562], [1.196, 4.286, 2.413], [1.376, 0.431, 10.546], [0.725, 5.705, 0.321], [9.846, 10.034, 2.84], [6.044, 6.868, 1.879], [10.621, 4.693, 9.746], [7.862, 5.691, 3.494], [4.426, 10.087, 7.335], [1.044, 6.604, 9.128], [2.545, 10.515, 0.99], [5.976, 2.715, 8.46], [4.757, 9.837, 2.261], [9.786, 1.822, 6.0], [2.911, 0.039, 3.401], [4.49, 5.784, 0.059], [10.519, 2.395, 8.389], [3.111, 6.978, 4.052], [10.497, 4.763, 7.132], [9.473, 9.669, 9.655], [2.308, 1.105, 5.718], [0.842, 2.082, 3.59], [10.107, 6.098, 4.905], [0.282, 0.243, 1.638], [5.453, 3.107, 3.992], [1.149, 6.906, 2.692], [3.597, 1.755, 9.783], [6.522, 5.378, 7.365], [0.185, 9.42, 0.007], [10.348, 11.13, 7.659], [5.725, 8.777, 9.236], [5.888, 0.15, 8.949], [9.016, 8.759, 0.756], [7.932, 8.264, 3.128], [2.247, 8.923, 3.038], [7.198, 1.776, 10.587], [2.125, 0.591, 8.003], [8.547, 9.163, 7.181], [7.681, 2.11, 4.591], [7.354, 10.436, 1.81], [4.242, 7.766, 6.264], [5.163, 3.217, 0.226], [3.334, 7.313, 1.712], [9.734, 1.155, 3.398]], "Si": [[10.054, 3.951, 8.441], [5.882, 10.981, 2.111], [0.963, 7.604, 7.846], [1.994, 11.141, 4.77], [6.934, 4.4, 8.476], [6.536, 2.065, 3.492], [4.386, 6.814, 4.959], [4.234, 2.755, 8.662], [8.552, 9.387, 2.153], [10.051, 8.781, 10.856], [3.155, 10.038, 2.422], [10.806, 11.319, 3.096], [9.286, 2.213, 4.518], [0.01, 6.065, 10.247], [5.078, 4.557, 10.593], [6.938, 7.004, 3.22], [1.019, 10.701, 0.452], [9.715, 1.266, 7.521], [2.655, 0.422, 9.528], [6.249, 2.046, 0.565], [0.505, 5.688, 1.925], [4.973, 10.091, 8.902], [3.338, 9.061, 6.718], [4.318, 4.224, 3.973], [9.426, 5.292, 3.665], [9.776, 9.619, 8.024], [6.907, 1.352, 9.039], [11.24, 5.521, 5.912], [4.542, 6.298, 1.589], [1.325, 3.543, 3.898]], "Sr": [[6.701, 7.785, 7.304], [2.394, 1.952, 1.748]]}}, "structure_relaxed_by_dft": {"cubic_cell_side_angstrom": 11.298, "positions_angstrom": {"B": [[2.387, 7.477, 2.931], [2.688, 1.341, 6.957]], "O": [[6.996, 2.388, 1.986], [4.464, 5.196, 5.274], [4.099, 4.215, 9.284], [8.464, 3.869, 8.596], [3.596, 2.376, 7.231], [3.629, 10.444, 9.729], [2.311, 8.492, 7.772], [5.869, 7.231, 4.441], [0.847, 6.674, 6.472], [8.203, 1.204, 8.107], [5.834, 0.542, 3.464], [9.522, 3.692, 4.011], [11.025, 8.599, 7.879], [5.362, 0.689, 0.916], [10.151, 7.216, 10.367], [4.44, 4.976, 2.583], [0.794, 4.415, 5.094], [2.942, 3.388, 3.972], [10.173, 5.587, 2.295], [0.475, 10.877, 4.311], [6.533, 4.863, 9.988], [2.602, 9.838, 5.52], [1.184, 4.296, 2.378], [1.395, 0.431, 10.518], [0.708, 5.848, 0.355], [9.829, 9.992, 2.82], [5.991, 6.894, 1.855], [10.695, 4.669, 9.763], [7.796, 5.665, 3.466], [4.452, 10.086, 7.327], [1.051, 6.632, 9.107], [2.518, 10.409, 0.951], [6.011, 2.735, 8.482], [4.733, 9.781, 2.24], [9.798, 1.853, 5.994], [2.898, 0.038, 3.339], [4.427, 5.758, 0.077], [10.546, 2.388, 8.391], [3.08, 6.972, 4.104], [10.484, 4.762, 7.149], [9.407, 9.661, 9.574], [2.328, 1.115, 5.682], [0.855, 2.068, 3.529], [10.028, 6.059, 4.918], [0.286, 0.207, 1.621], [5.442, 3.082, 4.045], [1.082, 6.888, 2.806], [3.611, 1.754, 9.765], [6.591, 5.351, 7.325], [0.143, 9.396, 11.239], [10.362, 11.112, 7.614], [5.79, 8.781, 9.217], [5.887, 0.186, 8.936], [8.956, 8.767, 0.713], [7.911, 8.236, 3.104], [2.212, 8.903, 3.06], [7.215, 1.765, 10.606], [2.159, 0.582, 7.971], [8.534, 9.174, 7.078], [7.656, 2.013, 4.617], [7.33, 10.432, 1.829], [4.262, 7.758, 6.283], [5.176, 3.22, 0.223], [3.251, 7.248, 1.754], [9.729, 1.138, 3.392]], "Si": [[10.079, 3.942, 8.467], [5.841, 10.944, 2.113], [0.965, 7.603, 7.803], [2.014, 11.13, 4.733], [6.964, 4.408, 8.484], [6.499, 2.022, 3.527], [4.37, 6.796, 4.984], [4.264, 2.747, 8.646], [8.524, 9.367, 2.134], [9.977, 8.771, 10.778], [3.13, 9.983, 2.393], [10.793, 11.275, 3.082], [9.254, 2.183, 4.513], [0.015, 6.099, 10.228], [5.062, 4.565, 10.575], [6.895, 6.993, 3.194], [1.002, 10.653, 0.416], [9.735, 1.276, 7.507], [2.679, 0.416, 9.501], [6.241, 2.038, 0.587], [0.47, 5.709, 1.95], [5.011, 10.083, 8.892], [3.362, 9.068, 6.703], [4.317, 4.207, 4.004], [9.357, 5.266, 3.661], [9.752, 9.613, 7.949], [6.936, 1.361, 9.047], [11.199, 5.501, 5.899], [4.497, 6.281, 1.604], [1.316, 3.535, 3.855]], "Sr": [[6.712, 7.773, 7.267], [2.391, 1.927, 1.688]]}}, "run_times": ["melt and quench on the learned potential PET-MAD-S 1.6 (with VASP's single points, to correct its pressure), 6 runs (99 atoms): 5,548 to 9,981 s each on 4 vCPUs (AMD EPYC).", "r²SCAN+rVV10 relaxation in VASP, 6 runs (99 atoms): 195 to 777 s each on 16 vCPUs (AMD EPYC).", "r²SCAN response to a field in VASP, 4 runs (99 atoms): 772 to 1,520 s each on 16 vCPUs (AMD EPYC, Intel Xeon).", "r²SCAN+rVV10 force constants in VASP, 4 runs (99 atoms): 392 to 786 s each on 16 vCPUs (AMD EPYC, Intel Xeon).", "r²SCAN+rVV10 elastic constants in VASP, 6 runs (99 atoms): 654 to 1,378 s each on 16 vCPUs (AMD EPYC, Intel Xeon).", "HSE06 levels in VASP, 4 runs (99 atoms): 118 to 239 s each on 16 vCPUs (AMD EPYC, Intel Xeon).", "r²SCAN optical spectrum in VASP, 4 runs (99 atoms): 479 to 695 s each on 16 vCPUs (AMD EPYC, Intel Xeon).", "r²SCAN response to a field in VASP (again, by damped steps, as the Born charges had missed their sum rule), 3 runs (99 atoms): 1,094 to 2,469 s each on 16 vCPUs (AMD EPYC, Intel Xeon)."]}